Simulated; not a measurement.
{"formula": "Sr3Ti2O7", "space_group": "I4/mmm", "property": "relaxed structure and ground state", "method": {"name": "revPBE", "program": "dft", "in_general": "The crystal is relaxed with density functional theory in a plane-wave PAW code, using revPBE, a GGA functional, with spin. DFT starts from a learned potential's guess (PET-MAD or PET-OMat) where that lies near the starting structure, and from the starting structure too where the guess goes far. A few collinear magnetic orders are tried wherever a moment survives, and the relaxation keeps the starting symmetry unless such an order lowers it. All this is at 0 K, for perfectly ordered crystals, without zero-point energy, spin–orbit coupling, a Hubbard U or long-range dispersion forces."}, "structure": {"cell": {"a": 3.962, "c": 20.609}, "sites": [["Sr", "2a", 0, 0, 0], ["Sr", "4e", 0, 0, 0.1841], ["Ti", "4e", 0, 0, 0.4022], ["O", "2b", 0, 0, 0.5], ["O", "4e", 0, 0, 0.3065], ["O", "8g", 0, 0.5, 0.0964]], "relaxed_in": "revPBE", "starting_structure": "a measured one from the Crystallography Open Database", "before_relaxation": {"space_group": "I4/mmm", "cell": {"a": 3.899, "c": 20.4}, "sites": [["Sr", "2a", 0, 0, 0], ["Sr", "4e", 0, 0, 0.185], ["Ti", "4e", 0, 0, 0.405], ["O", "2b", 0, 0, 0.5], ["O", "4e", 0, 0, 0.31], ["O", "8g", 0, 0.5, 0.095]]}}, "values": {"volume_Å3_per_atom": 13.48, "density_g_per_cm3": 4.83, "formation_energy_eV_per_atom": -2.918, "band_gap_eV": 1.9, "least_direct_gap_eV": 2.19, "magnetic_order": "none"}, "measured": ["Measured at an unlisted temperature: a = 3.899 Å and c = 20.400 Å (Roczniki Chemii 33, 239, 1959; COD 1530317). The relaxed volume is 4.3% larger. In the measured cell, the relaxed fractional coordinates put every atom within 0.08 Å of its measured place."], "notes_on_the_results": {"notes": ["Relaxed Sr₃Ti₂O₇: space group I4/mmm, 12 atoms in the primitive cell, 13.48 Å³ per atom, 4.83 g/cm³", "Neighbours: Sr1 has 12 O (4 at 2.80 and 8 at 2.81 Å) [SrO₁₂ cuboctahedron]. Sr2 has 9 O (1 at 2.52, 4 at 2.68 and 4 at 2.81 Å). Ti has 6 O (1 at 1.97, 4 at 1.98 and 1 at 2.02 Å) [TiO₆ octahedron]. O1 has 2 Ti at 2.02 Å (180° apart) and 4 Sr at 2.80 Å. O2 has 1 Ti at 1.97 Å and 5 Sr (1 at 2.52 and 4 at 2.81 Å). O3 has 2 Ti at 1.98 Å (178° apart) and 4 Sr (2 at 2.68 and 2 at 2.81 Å). The shortest Sr–Ti distance is 3.32 Å, Sr–Sr 3.79 Å and Ti–Ti 3.96 Å.", "Formation energy: −2.918 eV per atom, from fcc Sr (space group Fm-3m, ferromagnetic in revPBE, unlike the real metal), hcp Ti (space group P6_3/mmc) and O₂ molecules.", "Magnetism: no moments survive from a start with parallel spins.", "Band gap (revPBE): 1.90 eV, indirect, from the zone-boundary point k = (0.5, 0.5, 0) to Γ. The least direct gap is 2.19 eV, at Γ. Here k is in the reciprocal axes of the conventional cell."]}, "run_times": {"this_calculation": ["revPBE single point, 2 runs (12 atoms): 5 s (64 k-points, spin-polarised) and 6 s (256 k-points) on 4 vCPUs.", "revPBE relaxation (12 atoms, 64 k-points, 7 steps): 8 s on 4 vCPUs (AMD EPYC).", "revPBE single point with band energies, 2 runs (12 atoms, 64 k-points): 5 s (bands at 20 k-points) and 8 s (bands at 56 k-points) on 4 vCPUs.", "Together these used 2.1 vCPU-minutes."]}}